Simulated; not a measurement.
{"formula": "Ba2AlCr2F11", "space_group": "P3_2", "property": "effective masses", "method": {"name": "r²SCAN+U without spin–orbit coupling or phonons, as the bare bands' conductivity masses, averaged over each edge's carriers at 300 K", "program": "The DFT code and BoltzTraP2 26.3.1"}, "notes": ["A carrier's mass is the harmonic mean over directions.", "The distance to the next band is the least at one k-point, among the states within 0.1 eV of the edge.", "A density-of-states mass is that of one band with both spins which would hold as many carriers.", "The moments are held in their order, which a real crystal may have lost at 300 K. Another order, even of nearly the same energy, can halve or double a heavy mass.", "Values are capped at 50 mₑ. A heavier mass is only rough, and the interpolation's noise can make it far too light.", "These masses can depend strongly on the U, and with the same U two codes differed by a quarter in one of our tests. Real carriers in such a crystal may hop as small polarons, which are left out.", "Coordinates of k are in the reciprocal axes of the conventional cell.", "The remaining notes are on the crystal's structure and ground state.", "In our tests on five chlorides and bromides, the gap in r²SCAN with a U was up to 1.5 eV too narrow. We have tested no fluoride, whose gap may be several eV too narrow.", "r²SCAN+U can choose the wrong magnetic order, or give one to a crystal that really has none."], "caution": "Some of these results are doubtful; see the notes after them.", "structure": {"cell": {"a": 7.38, "c": 14.278}, "sites": [["Ba", "3a", 0.0111, 0.1457, 0], ["Ba", "3a", 0.1573, 0.5071, 0.5338], ["Al", "3a", 0.4948, 0.1759, 0.1281], ["Cr", "3a", 0.0282, 0.6908, 0.1073], ["Cr", "3a", 0.4298, 0.1146, 0.6058], ["F", "3a", 0.0189, 0.6113, 0.2415], ["F", "3a", 0.0761, 0.4299, 0.8513], ["F", "3a", 0.1419, 0.0453, 0.8159], ["F", "3a", 0.1605, 0.3673, 0.3128], ["F", "3a", 0.1715, 0.5376, 0.0713], ["F", "3a", 0.2551, 0.2419, 0.6397], ["F", "3a", 0.2853, 0.2288, 0.1572], ["F", "3a", 0.3658, 0.0643, 0.0203], ["F", "3a", 0.4259, 0.2861, 0.4419], ["F", "3a", 0.556, 0.1952, 0.754], ["F", "3a", 0.6019, 0.2788, 0.245]], "relaxed_in": "r²SCAN+U (U = 1 eV on Cr)", "starting_structure": "a calculated one from the Materials Project"}, "values": {"electron_mass_mₑ": 27, "electron_masses_by_direction_mₑ": {"in the ab plane": 36, "along c": 18}, "electron_density_of_states_mass_mₑ": 8.4, "effective_density_of_conduction_states_at_300_K_per_cm3": 6.1e+20, "conduction_bottom_at": "near k = (0.33, 0.33, 0.13)", "distance_to_the_next_conduction_band_of_its_spin_eV": 0.0, "distance_to_the_conduction_bottom_of_the_other_spin_eV": 0.09, "hole_mass_mₑ": "over 50", "hole_masses_by_direction_mₑ": {"in the ab plane": "over 50", "along c": "over 50"}, "hole_density_of_states_mass_mₑ": 31, "effective_density_of_valence_states_at_300_K_per_cm3": 4.2e+21, "valence_top_at": "M", "distance_to_the_next_valence_band_of_its_spin_eV": 0.0, "distance_to_the_valence_top_of_the_other_spin_eV": 0.01}, "ground_state": {"method": "r²SCAN+U", "program": "dft", "energy_above_hull_meV_per_atom": 31, "magnetic_order": "ferrimagnetic"}, "notes_on_the_results": {"notes": ["Holes, whose edge lies at M: 190 mₑ in the ab plane and 630 along c, with a harmonic mean of 240. Their density-of-states mass, that of one band with both spins which would hold as many carriers as all their valleys do, is 30.5 mₑ. At the edge's own wavevector, the next band of its spin lies 0.01 eV lower. Among the states within 0.1 eV of the edge, that vertical distance falls to zero. The other spin's edge lies about 0.01 eV lower.", "The remaining notes are on the crystal's structure and ground state.", "The lowest calculated mixture of competing phases rests on the fitted energy of Cr, with which that metal's compounds are usually off by 0.1 eV for each of its atoms, and seldom by over 0.3. Alloys and other metal-rich compounds of Cr are left out in r²SCAN+U, and one of them might lower the mixture.", "Its opposed Cr moments are equal, as in an antiferromagnet, and it counts as ferrimagnetic only because no symmetry relates their sites."], "on_the_method": {"known_error": "We have no test on magnets or on bands as narrow as its electrons' and holes', whose masses depend strongly on the functional and the U, and whose real carriers often hop as small polarons."}}, "run_times": {"this_property": ["r²SCAN+U single point with band energies, 5 runs (48 atoms, 72 k-points, spin-polarised): from 53 s (bands at 2 k-points) to 9.2 min (bands at 320 k-points) on 16 vCPUs (AMD EPYC), summing to 20 min.", "BoltzTraP2, band interpolation and Boltzmann transport (48 atoms, 12 bands, 44 irreducible k-points): 3 s on 4 vCPUs (Intel Xeon).", "Together these used 5.3 vCPU-hours."]}}